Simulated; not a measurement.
{"formula": "Se3S2", "space_group": "Cc", "property": "phonon spectrum", "method": {"name": "harmonic phonons by finite displacements in r²SCAN+rVV10", "program": "Our DFT code for the forces and phonopy 4.13 for the interpolation, with our own scripts for the force constants and sums", "known_error": "In our tests of r²SCAN, 11 of 136 crystals with a measured structure had an imaginary mode, and in 7 crystals whose lowest mode was at 20i to 73i cm⁻¹, VASP's lay within 9 cm⁻¹ of it."}, "notes": ["The force constants are from frozen waves at 6 distinct wavevectors, on a superlattice that is at least 11 Å across.", "The LO–TO splitting is from Born charges and ε∞ found by perturbation theory in our DFT code with r²SCAN.", "The zone's boundary is listed only where a wave doubles the cell.", "The dispersion's lines are in the reciprocal axes of the conventional cell, and run from Γ up to the wave that doubles the primitive cell. A point with * is interpolated, which is least sure for the lowest branches, and can make a real mode imaginary. At ζ = 0 the longitudinal modes have their shift for that direction.", "A negative frequency is an imaginary one.", "Wavevectors q are in the reciprocal axes of the conventional cell. After ≡ comes the shortest equivalent one.", "The remaining notes are on the crystal's structure and ground state.", "The gap in r²SCAN+rVV10 is typically 20 to 30% too narrow, by our tests."], "caution": "Some of these results are doubtful; see the notes after them.", "values": {"has_imaginary_modes": true, "most_imaginary_frequency_cm-1": -17, "most_imaginary_at": "q = (0, 0, 1/2)", "highest_frequency_cm-1": 425, "optical_frequencies_at_gamma_cm-1": [29, 31, 36, 39, 51, 53, 64, 74, 82, 87, 106, 120, 139, 151, 165, 177, 182, 233, 240, 323, 324, 343, 346, 355, 363, 414, 424], "frequencies_at_zone_boundary_cm-1": {"q = (0, 0, 1/2)": [-17, -17, 19, 19, 47, 47, 49, 49, 60, 60, 80, 80, 110, 110, 139, 139, 146, 146, 166, 166, 236, 236, 320, 320, 346, 346, 358, 358, 420, 420], "q = (1, 0, 0) ≡ (0, 1, 0)": [-1, 0, 26, 29, 31, 32, 53, 53, 59, 65, 68, 77, 83, 106, 122, 132, 152, 173, 175, 177, 232, 240, 323, 324, 344, 346, 356, 363, 414, 425], "q = (1/2, 1/2, 0)": [6, 22, 24, 27, 34, 38, 38, 50, 58, 62, 67, 73, 81, 99, 139, 143, 154, 163, 172, 177, 237, 237, 323, 324, 346, 346, 357, 358, 414, 424], "q = (1, 0, 1/2) ≡ (0, 1, 1/2)": [11, 11, 28, 28, 38, 38, 48, 48, 64, 64, 79, 79, 108, 108, 138, 138, 147, 147, 166, 166, 236, 236, 320, 320, 347, 347, 358, 358, 419, 419], "q = (1/2, 1/2, 1/2)": [11, 19, 28, 29, 32, 39, 44, 53, 62, 69, 74, 102, 103, 110, 125, 128, 143, 150, 168, 176, 233, 240, 320, 320, 343, 347, 356, 364, 419, 420]}, "dispersion_cm-1": {"(ζ, 0, 0)": {"ζ = 0": [0, 0, 0, 29, 32, 36, 40, 51, 53, 64, 74, 83, 87, 106, 121, 139, 151, 165, 177, 182, 233, 241, 323, 324, 343, 346, 356, 363, 414, 424], "ζ = 1/2*": [17, 22, 25, 25, 35, 35, 38, 50, 58, 65, 65, 70, 84, 98, 139, 142, 154, 163, 172, 177, 237, 237, 323, 324, 346, 346, 358, 358, 414, 424], "ζ = 1": [-1, 0, 26, 29, 31, 32, 53, 53, 59, 65, 68, 77, 83, 106, 122, 132, 152, 173, 175, 177, 232, 240, 323, 324, 344, 346, 356, 363, 414, 425]}, "(0, ζ, 0)": {"ζ = 0": [0, 0, 0, 29, 31, 36, 39, 51, 53, 64, 74, 82, 88, 106, 120, 139, 151, 165, 177, 182, 233, 240, 323, 324, 343, 346, 355, 363, 414, 424], "ζ = 1/2*": [6, 11, 18, 27, 30, 38, 44, 50, 53, 66, 75, 77, 86, 106, 121, 136, 151, 168, 177, 180, 233, 240, 323, 324, 344, 346, 355, 363, 414, 424], "ζ = 11/12*": [-3, 4, 26, 29, 30, 33, 52, 53, 58, 66, 68, 77, 83, 106, 122, 132, 152, 173, 175, 177, 232, 240, 323, 324, 344, 346, 356, 363, 414, 425], "ζ = 1": [-1, 0, 26, 29, 31, 32, 53, 53, 59, 65, 68, 77, 83, 106, 122, 132, 152, 173, 175, 177, 232, 240, 323, 324, 344, 346, 356, 363, 414, 425]}, "(0, 0, ζ)": {"ζ = 0": [0, 0, 0, 29, 31, 36, 40, 51, 53, 64, 74, 82, 87, 106, 120, 139, 151, 165, 177, 182, 233, 240, 323, 324, 343, 346, 355, 363, 414, 424], "ζ = 1/4*": [4, 8, 19, 21, 37, 42, 48, 50, 60, 64, 67, 89, 95, 100, 129, 142, 147, 160, 169, 176, 234, 239, 321, 322, 344, 347, 356, 361, 416, 423], "ζ = 11/24*": [-17, -16, 18, 20, 47, 47, 48, 49, 60, 61, 78, 83, 108, 110, 138, 140, 145, 148, 165, 168, 236, 237, 320, 320, 346, 347, 357, 359, 419, 420], "ζ = 1/2": [-17, -17, 19, 19, 47, 47, 49, 49, 60, 60, 80, 80, 110, 110, 139, 139, 146, 146, 166, 166, 236, 236, 320, 320, 346, 346, 358, 358, 420, 420]}}, "density_of_states": {"bin_width_cm-1": 25, "percent_of_modes": [9, 15, 12, 7, 4, 8, 9, 2, 0, 7, 0, 0, 7, 7, 7, 0, 7], "percent_imaginary": 0.7}, "mean_frequency_cm-1": null, "zero_point_energy_meV_per_atom": null, "vibrational_entropy_J_per_K_mol_atoms": null, "isochoric_heat_capacity_J_per_K_mol_atoms": null}, "structure": {"cell": {"a": 8.909, "b": 13.42, "c": 5.981, "beta": 114.75}, "sites": [["Se", "4a", 0, 0.0622, 0], ["Se", "4a", 0.1406, 0.3355, 0.477], ["Se", "4a", 0.368, 0.1548, 0.9423], ["S", "4a", 0.2218, 0.179, 0.5437], ["S", "4a", 0.3651, 0.4371, 0.1092]], "relaxed_in": "r²SCAN+rVV10", "starting_structure": "a calculated one from the Open Quantum Materials Database"}, "ground_state": {"method": "r²SCAN+rVV10", "program": "our DFT code", "energy_above_hull_meV_per_atom": 121, "magnetic_order": "none"}, "notes_on_the_results": {"notes": ["There are imaginary modes at 2 of the 6 wavevectors that were calculated. The lowest calculated mode is 17i cm⁻¹ at q = (0, 0, 1/2). It has 77% of its kinetic energy on Se and 23% on S. So the crystal would probably distort at 0 K, unless zero-point motion prevents it. Heat can make such a structure stable, which harmonic phonons can't show.", "The optical frequencies at Γ are without the shift of the longitudinal modes, which takes none above the highest.", "The sums over the modes don't count as values, since they need every mode to be real. With every imaginary mode, which is 0.7% of all, taken as a real one of the same size, the sums over the zone give a mean frequency of 167 cm⁻¹, a zero-point energy of 31.0 meV per atom, and at 298 K an entropy of 42.1 and a heat capacity of 23.0 J/(K·mol of atoms). The lowest gap in the spectrum runs from 110 to 120 cm⁻¹.", "The remaining notes are on the crystal's structure and ground state.", "The crystal's relaxation moved far from the starting structure."]}, "run_times": {"this_property": ["Our DFT code, r²SCAN+rVV10 single point (10 atoms, 96 k-points): 36 s on 4 vCPUs (AMD EPYC).", "Our DFT code, r²SCAN+rVV10 single point, 137 runs: from 12 s (10 atoms, 96 k-points) to 44 s (20 atoms, 48 k-points) on 16 vCPUs (AMD EPYC), summing to 58 min.", "Our DFT code, r²SCAN DFPT permittivity and Born charges with their ground state (10 atoms, 54 k-points, further k-points of its own for the field's response): 38 s on 16 vCPUs (AMD EPYC).", "phonopy, phonon spectrum and thermal properties from given force constants (10 atoms): 3 s on 4 vCPUs (AMD EPYC).", "phonopy, phonon density of states from given force constants (10 atoms): 3 s on 4 vCPUs (AMD EPYC).", "phonopy, phonon dispersion from given force constants (10 atoms): 2 s on 4 vCPUs (AMD EPYC).", "Together these used 16 vCPU-hours."]}}